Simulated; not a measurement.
{"material": "amorphous Ga₀.₉B₀.₁O₁.₅ on 4H-SiC", "family": "amorphous insulators on GaN and silicon carbide", "design": {"channel": "4H-SiC", "host": "Ga", "guest": "B", "share": 0.1, "nitrogen": 0}, "what": "one periodic stack of amorphous Ga₀.₉B₀.₁O₁.₅ and 4H-SiC(0001), with two interfaces", "formula": "Ga43B5C120H24O84Si120", "method": "Quenched from the melt with the learned potential PET-MAD, and partly relaxed in r²SCAN with the channel's inner planes held. The barriers use this stack's line-up, HSE06 edges for the channel, and dielectric-dependent PBE0 edges for the vibrating glass. The channel is two mirrored halves, whose backs are capped with hydrogen and face each other across a gap.", "check_against_measurements": {"summary": "Barriers for holes were compared with 18 photoemission values from three groups, mostly of simple oxides on GaN. A change of insulator within one group's values was 0.63 eV off, against 1.03 eV for predicting no change, but among the metal oxides alone it was hardly better than predicting no change. Barriers for electrons failed the same check (1.6 eV off, no better than no change), and oxynitrides, the interface's own dipole and the other properties are unchecked.", "properties": {"barrier for holes": {"bar": "missed, with an error in a change of 0.63 eV, where 0.5 was allowed and predicting no change gives 1.03", "least_change_taken_as_resolved": "0.65 eV"}}, "failed": {"barrier for electrons": "an error in a change of 1.63 eV, against a bar of 0.50 and 1.60 for predicting no change"}}, "known_limit": "Against 12 measured cases on GaN and SiC, ten of this method's conduction edges were within about 0.8 eV, as often high as low. MgO's was about 3 eV too low, and that of an oxide of Al and Ti 1.5 eV too high. So a change in the barrier for electrons between insulators was no better than predicting none.", "caveats": ["By our own rule, a cell is partly crystallised if its cations' strongest Bragg peak is over half a perfect crystal's. Glassy ones have 0.15 to 0.4 of it, and some lie between.", "The hybrid's gaps of these glasses can miss those of real films by about 2 eV either way. Silica's is 9.9 eV against a measured 8.9 (Afanas'ev and Stesmans, 2000), and MgO's barriers on GaN are 2.3 eV for holes and 0.1 for electrons, against a measured 1.2 and 2.8 (Supardan and colleagues, 2019)."], "quench_ps": 14.4, "partly_crystallised": false, "strongest_bragg_peak_of_the_cations": 0.239, "barriers_ev": {"electrons": -0.762, "holes": 2.752}, "r2scan_gap_at_one_k_point_ev": 1.482, "largest_force_left_ev_angstrom": 0.068, "structure_from_learned_potential": {"lattice_angstrom": [[9.228, 5.328, 0.0], [-9.228, 5.328, 0.0], [0.0, 0.0, 45.214]], "sites_fractional": [["Si", 0.9983, 0.4969, 0.6063], ["Si", 0.164, 0.8295, 0.6071], ["Si", 0.9965, 0.9989, 0.6073], ["Si", 0.1647, 0.3326, 0.6067], ["Si", 0.3292, 0.663, 0.6051], ["Si", 0.329, 0.1661, 0.6078], ["Si", 0.4949, 0.5011, 0.6067], ["Si", 0.6638, 0.8295, 0.6071], ["Si", 0.4978, 0.0005, 0.6067], ["Si", 0.6635, 0.3335, 0.6064], ["Si", 0.8334, 0.6653, 0.6059], ["Si", 0.8266, 0.1617, 0.6063], ["C", 0.1637, 0.6645, 0.592], ["C", 0.3295, 0.9986, 0.5933], ["C", 0.1629, 0.1651, 0.593], ["C", 0.3303, 0.4982, 0.5914], ["C", 0.4987, 0.8321, 0.5929], ["C", 0.4965, 0.334, 0.5931], ["C", 0.6652, 0.6643, 0.5929], ["C", 0.8291, 0.9962, 0.5926], ["C", 0.663, 0.1668, 0.5923], ["C", 0.8325, 0.499, 0.5925], ["C", 0.9994, 0.8327, 0.5928], ["C", 0.9965, 0.3299, 0.5929], ["Si", 0.1661, 0.6664, 0.5504], ["Si", 0.3323, 0.9998, 0.5511], ["Si", 0.1659, 0.1663, 0.5511], ["Si", 0.3328, 0.4994, 0.5503], ["Si", 0.5002, 0.8333, 0.5508], ["Si", 0.4991, 0.3334, 0.551], ["Si", 0.6663, 0.6662, 0.5507], ["Si", 0.8325, 0.9991, 0.5508], ["Si", 0.6658, 0.1667, 0.5507], ["Si", 0.8333, 0.4999, 0.5506], ["Si", 0.0003, 0.8336, 0.5508], ["Si", 0.9995, 0.3327, 0.5509], ["C", 0.1667, 0.5, 0.5366], ["C", 0.3333, 0.8333, 0.5366], ["C", 0.1667, 1.0, 0.5366], ["C", 0.3333, 0.3333, 0.5366], ["C", 0.5, 0.6667, 0.5366], ["C", 0.5, 0.1667, 0.5366], ["C", 0.6667, 0.5, 0.5366], ["C", 0.8333, 0.8333, 0.5366], ["C", 0.6667, 1.0, 0.5366], ["C", 0.8333, 0.3333, 0.5366], ["C", 0.0, 0.6667, 0.5366], ["C", 0.0, 0.1667, 0.5366], ["Si", 0.1667, 0.5, 0.4947], ["Si", 0.3333, 0.8333, 0.4947], ["Si", 0.1667, 1.0, 0.4947], ["Si", 0.3333, 0.3333, 0.4947], ["Si", 0.5, 0.6667, 0.4947], ["Si", 0.5, 0.1667, 0.4947], ["Si", 0.6667, 0.5, 0.4947], ["Si", 0.8333, 0.8333, 0.4947], ["Si", 0.6667, 1.0, 0.4947], ["Si", 0.8333, 0.3333, 0.4947], ["Si", 0.0, 0.6667, 0.4947], ["Si", 0.0, 0.1667, 0.4947], ["C", 0.1667, 0.6667, 0.4808], ["C", 0.3333, 0.0, 0.4808], ["C", 0.1667, 0.1667, 0.4808], ["C", 0.3333, 0.5, 0.4808], ["C", 0.5, 0.8333, 0.4808], ["C", 0.5, 0.3333, 0.4808], ["C", 0.6667, 0.6667, 0.4808], ["C", 0.8333, 0.0, 0.4808], ["C", 0.6667, 0.1667, 0.4808], ["C", 0.8333, 0.5, 0.4808], ["C", 0.0, 0.8333, 0.4808], ["C", 0.0, 0.3333, 0.4808], ["Si", 0.1667, 0.6667, 0.439], ["Si", 0.3333, 0.0, 0.439], ["Si", 0.1667, 0.1667, 0.439], ["Si", 0.3333, 0.5, 0.439], ["Si", 0.5, 0.8333, 0.439], ["Si", 0.5, 0.3333, 0.439], ["Si", 0.6667, 0.6667, 0.439], ["Si", 0.8333, 0.0, 0.439], ["Si", 0.6667, 0.1667, 0.439], ["Si", 0.8333, 0.5, 0.439], ["Si", 0.0, 0.8333, 0.439], ["Si", 0.0, 0.3333, 0.439], ["C", 1.0, 0.5, 0.4252], ["C", 0.1667, 0.8333, 0.4252], ["C", 0.0, 0.0, 0.4252], ["C", 0.1667, 0.3333, 0.4252], ["C", 0.3333, 0.6667, 0.4252], ["C", 0.3333, 0.1667, 0.4252], ["C", 0.5, 0.5, 0.4252], ["C", 0.6667, 0.8333, 0.4252], ["C", 0.5, 1.0, 0.4252], ["C", 0.6667, 0.3333, 0.4252], ["C", 0.8333, 0.6667, 0.4252], ["C", 0.8333, 0.1667, 0.4252], ["Si", 1.0, 0.5, 0.3834], ["Si", 0.1667, 0.8333, 0.3834], ["Si", 0.0, 0.0, 0.3834], ["Si", 0.1667, 0.3333, 0.3834], ["Si", 0.3333, 0.6667, 0.3834], ["Si", 0.3333, 0.1667, 0.3834], ["Si", 0.5, 0.5, 0.3834], ["Si", 0.6667, 0.8333, 0.3834], ["Si", 0.5, 1.0, 0.3834], ["Si", 0.6667, 0.3333, 0.3834], ["Si", 0.8333, 0.6667, 0.3834], ["Si", 0.8333, 0.1667, 0.3834], ["C", 0.1667, 0.6667, 0.3694], ["C", 0.3333, 0.0, 0.3694], ["C", 0.1667, 0.1667, 0.3694], ["C", 0.3333, 0.5, 0.3694], ["C", 0.5, 0.8333, 0.3694], ["C", 0.5, 0.3333, 0.3694], ["C", 0.6667, 0.6667, 0.3694], ["C", 0.8333, 0.0, 0.3694], ["C", 0.6667, 0.1667, 0.3694], ["C", 0.8333, 0.5, 0.3694], ["C", 0.0, 0.8333, 0.3694], ["C", 0.0, 0.3333, 0.3694], ["H", 0.1667, 0.6667, 0.3457], ["H", 0.3333, 0.0, 0.3457], ["H", 0.1667, 0.1667, 0.3457], ["H", 0.3333, 0.5, 0.3457], ["H", 0.5, 0.8333, 0.3457], ["H", 0.5, 0.3333, 0.3457], ["H", 0.6667, 0.6667, 0.3457], ["H", 0.8333, 0.0, 0.3457], ["H", 0.6667, 0.1667, 0.3457], ["H", 0.8333, 0.5, 0.3457], ["H", 0.0, 0.8333, 0.3457], ["H", 0.0, 0.3333, 0.3457], ["Si", 0.0021, 0.5048, 0.0011], ["Si", 0.1667, 0.8378, 0.0011], ["Si", 0.0019, 0.0071, 0.9995], ["Si", 0.1698, 0.3432, 0.999], ["Si", 0.3349, 0.674, 0.0004], ["Si", 0.3321, 0.1736, 0.9997], ["Si", 0.5029, 0.5058, 0.0002], ["Si", 0.6716, 0.8423, 0.9989], ["Si", 0.5017, 0.0042, 0.9996], ["Si", 0.6694, 0.3407, 0.0003], ["Si", 0.8362, 0.6735, 0.0008], ["Si", 0.8332, 0.1719, 0.9992], ["C", 0.1674, 0.6711, 0.0147], ["C", 0.3348, 0.0057, 0.0132], ["C", 0.1667, 0.1739, 0.0136], ["C", 0.3362, 0.5065, 0.0137], ["C", 0.5034, 0.8384, 0.0136], ["C", 0.5013, 0.3378, 0.0137], ["C", 0.6688, 0.6734, 0.0133], ["C", 0.8354, 0.0066, 0.0135], ["C", 0.6672, 0.1717, 0.0135], ["C", 0.8359, 0.506, 0.0144], ["C", 0.0013, 0.8396, 0.0143], ["C", 0.0009, 0.3369, 0.0134], ["Si", 0.1666, 0.6672, 0.056], ["Si", 0.3338, 0.0012, 0.0554], ["Si", 0.1664, 0.1681, 0.0554], ["Si", 0.3338, 0.5009, 0.0555], ["Si", 0.5009, 0.8341, 0.0554], ["Si", 0.5, 0.3337, 0.0556], ["Si", 0.6668, 0.6681, 0.0555], ["Si", 0.8337, 0.0013, 0.0554], ["Si", 0.6666, 0.1673, 0.0554], ["Si", 0.8338, 0.501, 0.0559], ["Si", 0.0001, 0.8344, 0.0558], ["Si", 0.0001, 0.3333, 0.0555], ["C", 0.1667, 0.5, 0.0695], ["C", 0.3333, 0.8333, 0.0695], ["C", 0.1667, 1.0, 0.0695], ["C", 0.3333, 0.3333, 0.0695], ["C", 0.5, 0.6667, 0.0695], ["C", 0.5, 0.1667, 0.0695], ["C", 0.6667, 0.5, 0.0695], ["C", 0.8333, 0.8333, 0.0695], ["C", 0.6667, 1.0, 0.0695], ["C", 0.8333, 0.3333, 0.0695], ["C", 0.0, 0.6667, 0.0695], ["C", 0.0, 0.1667, 0.0695], ["Si", 0.1667, 0.5, 0.1114], ["Si", 0.3333, 0.8333, 0.1114], ["Si", 0.1667, 1.0, 0.1114], ["Si", 0.3333, 0.3333, 0.1114], ["Si", 0.5, 0.6667, 0.1114], ["Si", 0.5, 0.1667, 0.1114], ["Si", 0.6667, 0.5, 0.1114], ["Si", 0.8333, 0.8333, 0.1114], ["Si", 0.6667, 1.0, 0.1114], ["Si", 0.8333, 0.3333, 0.1114], ["Si", 0.0, 0.6667, 0.1114], ["Si", 0.0, 0.1667, 0.1114], ["C", 0.1667, 0.6667, 0.1253], ["C", 0.3333, 0.0, 0.1253], ["C", 0.1667, 0.1667, 0.1253], ["C", 0.3333, 0.5, 0.1253], ["C", 0.5, 0.8333, 0.1253], ["C", 0.5, 0.3333, 0.1253], ["C", 0.6667, 0.6667, 0.1253], ["C", 0.8333, 0.0, 0.1253], ["C", 0.6667, 0.1667, 0.1253], ["C", 0.8333, 0.5, 0.1253], ["C", 0.0, 0.8333, 0.1253], ["C", 0.0, 0.3333, 0.1253], ["Si", 0.1667, 0.6667, 0.1671], ["Si", 0.3333, 0.0, 0.1671], ["Si", 0.1667, 0.1667, 0.1671], ["Si", 0.3333, 0.5, 0.1671], ["Si", 0.5, 0.8333, 0.1671], ["Si", 0.5, 0.3333, 0.1671], ["Si", 0.6667, 0.6667, 0.1671], ["Si", 0.8333, 0.0, 0.1671], ["Si", 0.6667, 0.1667, 0.1671], ["Si", 0.8333, 0.5, 0.1671], ["Si", 0.0, 0.8333, 0.1671], ["Si", 0.0, 0.3333, 0.1671], ["C", 1.0, 0.5, 0.1809], ["C", 0.1667, 0.8333, 0.1809], ["C", 0.0, 0.0, 0.1809], ["C", 0.1667, 0.3333, 0.1809], ["C", 0.3333, 0.6667, 0.1809], ["C", 0.3333, 0.1667, 0.1809], ["C", 0.5, 0.5, 0.1809], ["C", 0.6667, 0.8333, 0.1809], ["C", 0.5, 1.0, 0.1809], ["C", 0.6667, 0.3333, 0.1809], ["C", 0.8333, 0.6667, 0.1809], ["C", 0.8333, 0.1667, 0.1809], ["Si", 1.0, 0.5, 0.2227], ["Si", 0.1667, 0.8333, 0.2227], ["Si", 0.0, 0.0, 0.2227], ["Si", 0.1667, 0.3333, 0.2227], ["Si", 0.3333, 0.6667, 0.2227], ["Si", 0.3333, 0.1667, 0.2227], ["Si", 0.5, 0.5, 0.2227], ["Si", 0.6667, 0.8333, 0.2227], ["Si", 0.5, 1.0, 0.2227], ["Si", 0.6667, 0.3333, 0.2227], ["Si", 0.8333, 0.6667, 0.2227], ["Si", 0.8333, 0.1667, 0.2227], ["C", 0.1667, 0.6667, 0.2367], ["C", 0.3333, 0.0, 0.2367], ["C", 0.1667, 0.1667, 0.2367], ["C", 0.3333, 0.5, 0.2367], ["C", 0.5, 0.8333, 0.2367], ["C", 0.5, 0.3333, 0.2367], ["C", 0.6667, 0.6667, 0.2367], ["C", 0.8333, 0.0, 0.2367], ["C", 0.6667, 0.1667, 0.2367], ["C", 0.8333, 0.5, 0.2367], ["C", 0.0, 0.8333, 0.2367], ["C", 0.0, 0.3333, 0.2367], ["H", 0.1667, 0.6667, 0.2604], ["H", 0.3333, 0.0, 0.2604], ["H", 0.1667, 0.1667, 0.2604], ["H", 0.3333, 0.5, 0.2604], ["H", 0.5, 0.8333, 0.2604], ["H", 0.5, 0.3333, 0.2604], ["H", 0.6667, 0.6667, 0.2604], ["H", 0.8333, 0.0, 0.2604], ["H", 0.6667, 0.1667, 0.2604], ["H", 0.8333, 0.5, 0.2604], ["H", 0.0, 0.8333, 0.2604], ["H", 0.0, 0.3333, 0.2604], ["O", 0.111, 0.6019, 0.6922], ["O", 0.4013, 0.4286, 0.7355], ["O", 0.4767, 0.1495, 0.8672], ["Ga", 0.8508, 0.8334, 0.6639], ["O", 0.7949, 0.9798, 0.9087], ["Ga", 0.0093, 0.7029, 0.9376], ["O", 0.5777, 0.0369, 0.753], ["O", 0.9796, 0.2826, 0.814], ["Ga", 0.1932, 0.9968, 0.783], ["O", 0.4936, 0.8473, 0.917], ["Ga", 0.0005, 0.6832, 0.8315], ["O", 0.3171, 0.1833, 0.9639], ["O", 0.2372, 0.4267, 0.8554], ["O", 0.2059, 0.1681, 0.8539], ["O", 0.0065, 0.8626, 0.9197], ["O", 0.8433, 0.5344, 0.9206], ["O", 0.983, 0.9908, 0.6433], ["Ga", 0.833, 0.3473, 0.9421], ["O", 0.5422, 0.3677, 0.6842], ["Ga", 0.8141, 0.1186, 0.679], ["Ga", 0.962, 0.2838, 0.7294], ["Ga", 0.5939, 0.7795, 0.8244], ["Ga", 0.7585, 0.4285, 0.7249], ["Ga", 0.24, 0.0624, 0.7109], ["O", 0.5937, 0.6904, 0.7006], ["O", 0.9622, 0.1815, 0.8789], ["O", 0.3254, 0.0112, 0.9212], ["Ga", 0.5951, 0.2844, 0.842], ["B", 0.6342, 0.1441, 0.7325], ["Ga", 0.4908, 0.6338, 0.7401], ["O", 0.1759, 0.3441, 0.6428], ["Ga", 0.9217, 0.5188, 0.8835], ["O", 0.7952, 0.4644, 0.6854], ["O", 0.7277, 0.156, 0.7106], ["O", 0.2519, 0.2307, 0.7013], ["Ga", 0.8393, 0.8623, 0.9351], ["O", 0.0021, 0.0052, 0.9633], ["O", 0.1856, 0.3705, 0.9626], ["O", 0.6562, 0.8446, 0.7392], ["O", 0.0666, 0.5777, 0.8535], ["O", 0.3369, 0.5173, 0.9163], ["Ga", 0.9703, 0.7888, 0.7345], ["O", 0.3245, 0.658, 0.6414], ["O", 0.5103, 0.3572, 0.9177], ["O", 0.3264, 0.1748, 0.6435], ["O", 0.2032, 0.2088, 0.9161], ["O", 0.8948, 0.9387, 0.8629], ["Ga", 0.3652, 0.3344, 0.6664], ["Ga", 0.2546, 0.736, 0.7179], ["O", 0.6604, 0.8082, 0.6441], ["O", 0.7933, 0.9367, 0.6933], ["Ga", 0.7601, 0.6529, 0.7848], ["O", 0.0036, 0.4995, 0.6427], ["O", 0.2897, 0.4646, 0.6938], ["Ga", 0.5033, 0.1068, 0.7804], ["O", 0.509, 0.5021, 0.9639], ["O", 0.686, 0.3605, 0.9641], ["O", 0.3816, 0.1886, 0.7795], ["Ga", 0.4264, 0.3807, 0.7743], ["O", 0.7373, 0.0549, 0.8604], ["O", 0.8068, 0.1495, 0.6414], ["Ga", 0.085, 0.2431, 0.7816], ["Ga", 0.8053, 0.2255, 0.8848], ["O", 0.5834, 0.7214, 0.8657], ["Ga", 0.3357, 0.8498, 0.9364], ["O", 0.668, 0.3436, 0.6421], ["O", 0.9571, 0.3849, 0.9087], ["O", 0.0031, 0.5003, 0.9644], ["O", 0.4945, 0.9996, 0.6426], ["O", 0.3242, 0.6822, 0.9645], ["O", 0.1509, 0.3304, 0.7404], ["Ga", 0.7968, 0.9538, 0.7672], ["O", 0.7341, 0.7237, 0.8218], ["O", 0.1277, 0.9872, 0.7436], ["Ga", 0.99, 0.5651, 0.7693], ["Ga", 0.1873, 0.5309, 0.9387], ["Ga", 0.0526, 0.0086, 0.8365], ["B", 0.2672, 0.3647, 0.7187], ["Ga", 0.6582, 0.0031, 0.9368], ["O", 0.875, 0.8336, 0.7663], ["O", 0.6916, 0.8643, 0.9623], ["O", 0.8375, 0.6785, 0.9642], ["O", 0.7781, 0.355, 0.8619], ["O", 0.1076, 0.7278, 0.7465], ["O", 0.3503, 0.6891, 0.7483], ["Ga", 0.319, 0.7477, 0.7855], ["Ga", 0.1276, 0.4519, 0.6697], ["O", 0.6723, 0.177, 0.9169], ["O", 0.2729, 0.3743, 0.7967], ["O", 0.9868, 0.2792, 0.6899], ["O", 0.683, 0.6838, 0.9158], ["O", 0.1363, 0.5855, 0.7963], ["Ga", 0.6675, 0.5171, 0.9369], ["Ga", 0.9787, 0.6355, 0.6689], ["O", 0.5653, 0.5808, 0.7745], ["O", 0.9079, 0.1458, 0.76], ["O", 0.163, 0.8136, 0.6441], ["O", 0.5027, 0.993, 0.9635], ["Ga", 0.3419, 0.8759, 0.6644], ["O", 0.6413, 0.1929, 0.811], ["Ga", 0.3497, 0.3608, 0.9385], ["O", 0.2927, 0.9338, 0.7007], ["Ga", 0.1562, 0.2668, 0.8823], ["O", 0.5175, 0.3932, 0.8273], ["O", 0.951, 0.7811, 0.6932], ["O", 0.412, 0.7212, 0.8158], ["B", 0.849, 0.0306, 0.8778], ["O", 0.8204, 0.1764, 0.9626], ["O", 0.4127, 0.7865, 0.69], ["Ga", 0.33, 0.3412, 0.8337], ["Ga", 0.4763, 0.6754, 0.6661], ["Ga", 0.1696, 0.0346, 0.936], ["O", 0.8443, 0.671, 0.6429], ["O", 0.8792, 0.5815, 0.8002], ["Ga", 0.5089, 0.6895, 0.9044], ["O", 0.6073, 0.2577, 0.738], ["O", 0.0794, 0.0787, 0.7978], ["O", 0.7178, 0.9597, 0.8035], ["O", 0.1625, 0.6805, 0.9205], ["B", 0.6824, 0.832, 0.7102], ["Ga", 0.7611, 0.7292, 0.8637], ["Ga", 0.4862, 0.1762, 0.906], ["O", 0.164, 0.8382, 0.9648], ["O", 0.9077, 0.4073, 0.7451], ["B", 0.6607, 0.3912, 0.6696], ["O", 0.3279, 0.9282, 0.7867], ["Ga", 0.7806, 0.1399, 0.8208], ["Ga", 0.1212, 0.4696, 0.8298], ["O", 0.0984, 0.8755, 0.8215], ["O", 0.8881, 0.6632, 0.8654], ["O", 0.4805, 0.5112, 0.6436], ["O", 0.8119, 0.5938, 0.7459]]}, "structure_after_r2scan": {"lattice_angstrom": [[9.228, 5.328, 0.0], [-9.228, 5.328, 0.0], [0.0, 0.0, 45.214]], "sites_fractional": [["Si", 0.9988, 0.4939, 0.6057], ["Si", 0.164, 0.8266, 0.607], ["Si", 0.997, 0.9974, 0.6072], ["Si", 0.1643, 0.3312, 0.6059], ["Si", 0.3312, 0.6634, 0.6042], ["Si", 0.3301, 0.1654, 0.6077], ["Si", 0.4948, 0.4981, 0.6063], ["Si", 0.6646, 0.8286, 0.6065], ["Si", 0.4976, 0.9981, 0.6068], ["Si", 0.6642, 0.3321, 0.6059], ["Si", 0.8336, 0.663, 0.6058], ["Si", 0.8265, 0.1599, 0.6061], ["C", 0.1641, 0.6627, 0.5917], ["C", 0.3295, 0.997, 0.5935], ["C", 0.1634, 0.1636, 0.5929], ["C", 0.3309, 0.4974, 0.5913], ["C", 0.4999, 0.8319, 0.5922], ["C", 0.4972, 0.3323, 0.5929], ["C", 0.6654, 0.6626, 0.5929], ["C", 0.8303, 0.9954, 0.5926], ["C", 0.6628, 0.165, 0.5924], ["C", 0.833, 0.4975, 0.5924], ["C", 0.9995, 0.8312, 0.593], ["C", 0.9957, 0.3273, 0.5924], ["Si", 0.1661, 0.6661, 0.5503], ["Si", 0.3322, 0.9994, 0.5512], ["Si", 0.1658, 0.1658, 0.551], ["Si", 0.333, 0.4993, 0.5501], ["Si", 0.5006, 0.8335, 0.5505], ["Si", 0.4992, 0.3332, 0.5509], ["Si", 0.6664, 0.6657, 0.5507], ["Si", 0.8327, 0.9991, 0.5507], ["Si", 0.6656, 0.1662, 0.5507], ["Si", 0.8334, 0.4997, 0.5505], ["Si", 0.0005, 0.8333, 0.5509], ["Si", 0.9992, 0.3321, 0.5506], ["C", 0.1667, 0.5, 0.5366], ["C", 0.3333, 0.8333, 0.5366], ["C", 0.1667, 1.0, 0.5366], ["C", 0.3333, 0.3333, 0.5366], ["C", 0.5, 0.6667, 0.5366], ["C", 0.5, 0.1667, 0.5366], ["C", 0.6667, 0.5, 0.5366], ["C", 0.8333, 0.8333, 0.5366], ["C", 0.6667, 1.0, 0.5366], ["C", 0.8333, 0.3333, 0.5366], ["C", 0.0, 0.6667, 0.5366], ["C", 0.0, 0.1667, 0.5366], ["Si", 0.1667, 0.5, 0.4947], ["Si", 0.3333, 0.8333, 0.4947], ["Si", 0.1667, 1.0, 0.4947], ["Si", 0.3333, 0.3333, 0.4947], ["Si", 0.5, 0.6667, 0.4947], ["Si", 0.5, 0.1667, 0.4947], ["Si", 0.6667, 0.5, 0.4947], ["Si", 0.8333, 0.8333, 0.4947], ["Si", 0.6667, 1.0, 0.4947], ["Si", 0.8333, 0.3333, 0.4947], ["Si", 0.0, 0.6667, 0.4947], ["Si", 0.0, 0.1667, 0.4947], ["C", 0.1667, 0.6667, 0.4808], ["C", 0.3333, 0.0, 0.4808], ["C", 0.1667, 0.1667, 0.4808], ["C", 0.3333, 0.5, 0.4808], ["C", 0.5, 0.8333, 0.4808], ["C", 0.5, 0.3333, 0.4808], ["C", 0.6667, 0.6667, 0.4808], ["C", 0.8333, 0.0, 0.4808], ["C", 0.6667, 0.1667, 0.4808], ["C", 0.8333, 0.5, 0.4808], ["C", 0.0, 0.8333, 0.4808], ["C", 0.0, 0.3333, 0.4808], ["Si", 0.1667, 0.6667, 0.439], ["Si", 0.3333, 0.0, 0.439], ["Si", 0.1667, 0.1667, 0.439], ["Si", 0.3333, 0.5, 0.439], ["Si", 0.5, 0.8333, 0.439], ["Si", 0.5, 0.3333, 0.439], ["Si", 0.6667, 0.6667, 0.439], ["Si", 0.8333, 0.0, 0.439], ["Si", 0.6667, 0.1667, 0.439], ["Si", 0.8333, 0.5, 0.439], ["Si", 0.0, 0.8333, 0.439], ["Si", 0.0, 0.3333, 0.439], ["C", 1.0, 0.5, 0.4252], ["C", 0.1667, 0.8333, 0.4252], ["C", 0.0, 0.0, 0.4252], ["C", 0.1667, 0.3333, 0.4252], ["C", 0.3333, 0.6667, 0.4252], ["C", 0.3333, 0.1667, 0.4252], ["C", 0.5, 0.5, 0.4252], ["C", 0.6667, 0.8333, 0.4252], ["C", 0.5, 1.0, 0.4252], ["C", 0.6667, 0.3333, 0.4252], ["C", 0.8333, 0.6667, 0.4252], ["C", 0.8333, 0.1667, 0.4252], ["Si", 1.0, 0.5, 0.3834], ["Si", 0.1667, 0.8333, 0.3834], ["Si", 0.0, 0.0, 0.3834], ["Si", 0.1667, 0.3333, 0.3834], ["Si", 0.3333, 0.6667, 0.3834], ["Si", 0.3333, 0.1667, 0.3834], ["Si", 0.5, 0.5, 0.3834], ["Si", 0.6667, 0.8333, 0.3834], ["Si", 0.5, 1.0, 0.3834], ["Si", 0.6667, 0.3333, 0.3834], ["Si", 0.8333, 0.6667, 0.3834], ["Si", 0.8333, 0.1667, 0.3834], ["C", 0.1667, 0.6667, 0.3694], ["C", 0.3333, 0.0, 0.3694], ["C", 0.1667, 0.1667, 0.3694], ["C", 0.3333, 0.5, 0.3694], ["C", 0.5, 0.8333, 0.3694], ["C", 0.5, 0.3333, 0.3694], ["C", 0.6667, 0.6667, 0.3694], ["C", 0.8333, 0.0, 0.3694], ["C", 0.6667, 0.1667, 0.3694], ["C", 0.8333, 0.5, 0.3694], ["C", 0.0, 0.8333, 0.3694], ["C", 0.0, 0.3333, 0.3694], ["H", 0.1667, 0.6667, 0.3457], ["H", 0.3333, 0.0, 0.3457], ["H", 0.1667, 0.1667, 0.3457], ["H", 0.3333, 0.5, 0.3457], ["H", 0.5, 0.8333, 0.3457], ["H", 0.5, 0.3333, 0.3457], ["H", 0.6667, 0.6667, 0.3457], ["H", 0.8333, 0.0, 0.3457], ["H", 0.6667, 0.1667, 0.3457], ["H", 0.8333, 0.5, 0.3457], ["H", 0.0, 0.8333, 0.3457], ["H", 0.0, 0.3333, 0.3457], ["Si", 0.0022, 0.5016, 0.0011], ["Si", 0.1674, 0.8344, 0.001], ["Si", 0.0023, 0.0031, 0.9993], ["Si", 0.1702, 0.3395, 0.9989], ["Si", 0.3357, 0.6706, 0.0005], ["Si", 0.3328, 0.1694, 0.9998], ["Si", 0.5033, 0.5017, 0.9999], ["Si", 0.672, 0.8381, 0.999], ["Si", 0.5021, 0.0002, 0.9994], ["Si", 0.6695, 0.3367, 0.0002], ["Si", 0.8362, 0.6695, 0.0007], ["Si", 0.8335, 0.1681, 0.9993], ["C", 0.1679, 0.6682, 0.0145], ["C", 0.3354, 0.0023, 0.013], ["C", 0.1671, 0.1706, 0.0133], ["C", 0.3369, 0.5034, 0.0135], ["C", 0.5039, 0.8353, 0.0135], ["C", 0.5016, 0.3345, 0.0136], ["C", 0.669, 0.6697, 0.0131], ["C", 0.8361, 0.0034, 0.0133], ["C", 0.6674, 0.1683, 0.0134], ["C", 0.8358, 0.5028, 0.0142], ["C", 0.0017, 0.8362, 0.014], ["C", 0.0013, 0.3341, 0.0132], ["Si", 0.1666, 0.6667, 0.056], ["Si", 0.3339, 0.0006, 0.0554], ["Si", 0.1662, 0.1675, 0.0553], ["Si", 0.334, 0.5004, 0.0554], ["Si", 0.501, 0.8335, 0.0555], ["Si", 0.5001, 0.3331, 0.0555], ["Si", 0.6668, 0.6673, 0.0554], ["Si", 0.8339, 0.0008, 0.0554], ["Si", 0.6665, 0.1667, 0.0554], ["Si", 0.8338, 0.5006, 0.0559], ["Si", 0.0001, 0.8337, 0.0557], ["Si", 0.0002, 0.3328, 0.0554], ["C", 0.1667, 0.5, 0.0695], ["C", 0.3333, 0.8333, 0.0695], ["C", 0.1667, 1.0, 0.0695], ["C", 0.3333, 0.3333, 0.0695], ["C", 0.5, 0.6667, 0.0695], ["C", 0.5, 0.1667, 0.0695], ["C", 0.6667, 0.5, 0.0695], ["C", 0.8333, 0.8333, 0.0695], ["C", 0.6667, 1.0, 0.0695], ["C", 0.8333, 0.3333, 0.0695], ["C", 0.0, 0.6667, 0.0695], ["C", 0.0, 0.1667, 0.0695], ["Si", 0.1667, 0.5, 0.1114], ["Si", 0.3333, 0.8333, 0.1114], ["Si", 0.1667, 1.0, 0.1114], ["Si", 0.3333, 0.3333, 0.1114], ["Si", 0.5, 0.6667, 0.1114], ["Si", 0.5, 0.1667, 0.1114], ["Si", 0.6667, 0.5, 0.1114], ["Si", 0.8333, 0.8333, 0.1114], ["Si", 0.6667, 1.0, 0.1114], ["Si", 0.8333, 0.3333, 0.1114], ["Si", 0.0, 0.6667, 0.1114], ["Si", 0.0, 0.1667, 0.1114], ["C", 0.1667, 0.6667, 0.1253], ["C", 0.3333, 0.0, 0.1253], ["C", 0.1667, 0.1667, 0.1253], ["C", 0.3333, 0.5, 0.1253], ["C", 0.5, 0.8333, 0.1253], ["C", 0.5, 0.3333, 0.1253], ["C", 0.6667, 0.6667, 0.1253], ["C", 0.8333, 0.0, 0.1253], ["C", 0.6667, 0.1667, 0.1253], ["C", 0.8333, 0.5, 0.1253], ["C", 0.0, 0.8333, 0.1253], ["C", 0.0, 0.3333, 0.1253], ["Si", 0.1667, 0.6667, 0.1671], ["Si", 0.3333, 0.0, 0.1671], ["Si", 0.1667, 0.1667, 0.1671], ["Si", 0.3333, 0.5, 0.1671], ["Si", 0.5, 0.8333, 0.1671], ["Si", 0.5, 0.3333, 0.1671], ["Si", 0.6667, 0.6667, 0.1671], ["Si", 0.8333, 0.0, 0.1671], ["Si", 0.6667, 0.1667, 0.1671], ["Si", 0.8333, 0.5, 0.1671], ["Si", 0.0, 0.8333, 0.1671], ["Si", 0.0, 0.3333, 0.1671], ["C", 1.0, 0.5, 0.1809], ["C", 0.1667, 0.8333, 0.1809], ["C", 0.0, 0.0, 0.1809], ["C", 0.1667, 0.3333, 0.1809], ["C", 0.3333, 0.6667, 0.1809], ["C", 0.3333, 0.1667, 0.1809], ["C", 0.5, 0.5, 0.1809], ["C", 0.6667, 0.8333, 0.1809], ["C", 0.5, 1.0, 0.1809], ["C", 0.6667, 0.3333, 0.1809], ["C", 0.8333, 0.6667, 0.1809], ["C", 0.8333, 0.1667, 0.1809], ["Si", 1.0, 0.5, 0.2227], ["Si", 0.1667, 0.8333, 0.2227], ["Si", 0.0, 0.0, 0.2227], ["Si", 0.1667, 0.3333, 0.2227], ["Si", 0.3333, 0.6667, 0.2227], ["Si", 0.3333, 0.1667, 0.2227], ["Si", 0.5, 0.5, 0.2227], ["Si", 0.6667, 0.8333, 0.2227], ["Si", 0.5, 1.0, 0.2227], ["Si", 0.6667, 0.3333, 0.2227], ["Si", 0.8333, 0.6667, 0.2227], ["Si", 0.8333, 0.1667, 0.2227], ["C", 0.1667, 0.6667, 0.2367], ["C", 0.3333, 0.0, 0.2367], ["C", 0.1667, 0.1667, 0.2367], ["C", 0.3333, 0.5, 0.2367], ["C", 0.5, 0.8333, 0.2367], ["C", 0.5, 0.3333, 0.2367], ["C", 0.6667, 0.6667, 0.2367], ["C", 0.8333, 0.0, 0.2367], ["C", 0.6667, 0.1667, 0.2367], ["C", 0.8333, 0.5, 0.2367], ["C", 0.0, 0.8333, 0.2367], ["C", 0.0, 0.3333, 0.2367], ["H", 0.1667, 0.6667, 0.2604], ["H", 0.3333, 0.0, 0.2604], ["H", 0.1667, 0.1667, 0.2604], ["H", 0.3333, 0.5, 0.2604], ["H", 0.5, 0.8333, 0.2604], ["H", 0.5, 0.3333, 0.2604], ["H", 0.6667, 0.6667, 0.2604], ["H", 0.8333, 0.0, 0.2604], ["H", 0.6667, 0.1667, 0.2604], ["H", 0.8333, 0.5, 0.2604], ["H", 0.0, 0.8333, 0.2604], ["H", 0.0, 0.3333, 0.2604], ["O", 0.1208, 0.5823, 0.6912], ["O", 0.3977, 0.3951, 0.737], ["O", 0.4776, 0.1405, 0.8672], ["Ga", 0.8721, 0.8266, 0.6649], ["O", 0.7969, 0.964, 0.9091], ["Ga", 0.0109, 0.6879, 0.9381], ["O", 0.577, 0.0101, 0.7525], ["O", 0.9824, 0.2537, 0.8142], ["Ga", 0.1971, 0.9666, 0.7842], ["O", 0.4968, 0.8367, 0.9166], ["Ga", 0.0042, 0.6589, 0.8319], ["O", 0.3191, 0.1745, 0.9637], ["O", 0.2411, 0.4014, 0.8548], ["O", 0.2072, 0.1429, 0.8543], ["O", 0.0089, 0.8486, 0.9198], ["O", 0.8441, 0.5197, 0.9204], ["O", 0.9838, 0.988, 0.6435], ["Ga", 0.8347, 0.3377, 0.9422], ["O", 0.5534, 0.3691, 0.685], ["Ga", 0.8162, 0.0912, 0.6771], ["Ga", 0.9533, 0.2408, 0.7293], ["Ga", 0.5953, 0.7477, 0.825], ["Ga", 0.7662, 0.4035, 0.7238], ["Ga", 0.2473, 0.031, 0.712], ["O", 0.5967, 0.6659, 0.7001], ["O", 0.9649, 0.1632, 0.8788], ["O", 0.3274, 0.999, 0.9205], ["Ga", 0.6023, 0.2621, 0.8409], ["B", 0.6379, 0.1167, 0.732], ["Ga", 0.4949, 0.5997, 0.7392], ["O", 0.1736, 0.3399, 0.6417], ["Ga", 0.9251, 0.5, 0.8836], ["O", 0.8044, 0.4524, 0.6848], ["O", 0.7364, 0.1209, 0.7115], ["O", 0.258, 0.1974, 0.7027], ["Ga", 0.8431, 0.8495, 0.936], ["O", 0.003, 0.9967, 0.9629], ["O", 0.186, 0.363, 0.9623], ["O", 0.6632, 0.814, 0.7397], ["O", 0.0688, 0.5513, 0.8531], ["O", 0.3415, 0.5076, 0.9162], ["Ga", 0.9791, 0.7601, 0.7353], ["O", 0.3346, 0.6664, 0.6407], ["O", 0.5125, 0.3464, 0.9173], ["O", 0.3303, 0.175, 0.6434], ["O", 0.2067, 0.1945, 0.9163], ["O", 0.8952, 0.9179, 0.8632], ["Ga", 0.373, 0.3272, 0.6682], ["Ga", 0.2654, 0.7132, 0.7174], ["O", 0.6631, 0.8099, 0.6434], ["O", 0.7988, 0.9112, 0.6936], ["Ga", 0.7655, 0.6236, 0.7856], ["O", 0.0045, 0.4902, 0.6421], ["O", 0.2866, 0.4243, 0.6943], ["Ga", 0.5014, 0.0674, 0.7818], ["O", 0.51, 0.494, 0.9634], ["O", 0.6862, 0.3528, 0.9638], ["O", 0.3847, 0.1525, 0.7784], ["Ga", 0.4343, 0.3492, 0.7755], ["O", 0.7395, 0.0351, 0.8609], ["O", 0.8059, 0.1475, 0.6415], ["Ga", 0.0879, 0.213, 0.7814], ["Ga", 0.8076, 0.2073, 0.885], ["O", 0.5853, 0.7016, 0.8661], ["Ga", 0.3391, 0.84, 0.9365], ["O", 0.6682, 0.342, 0.6416], ["O", 0.9564, 0.3674, 0.9086], ["O", 0.0028, 0.4974, 0.9641], ["O", 0.4916, 0.9909, 0.6427], ["O", 0.3271, 0.677, 0.9643], ["O", 0.1445, 0.2884, 0.7404], ["Ga", 0.7999, 0.9203, 0.7684], ["O", 0.7336, 0.6892, 0.8231], ["O", 0.1347, 0.9548, 0.7447], ["Ga", 0.9934, 0.5329, 0.7687], ["Ga", 0.1949, 0.5234, 0.939], ["Ga", 0.0551, 0.9825, 0.8372], ["B", 0.2648, 0.3262, 0.7196], ["Ga", 0.6597, 0.9918, 0.9374], ["O", 0.8815, 0.8039, 0.7676], ["O", 0.6924, 0.8554, 0.9622], ["O", 0.8372, 0.671, 0.9638], ["O", 0.7826, 0.3361, 0.8612], ["O", 0.1156, 0.6964, 0.7464], ["O", 0.3567, 0.6588, 0.7473], ["Ga", 0.3201, 0.7105, 0.7846], ["Ga", 0.122, 0.425, 0.6709], ["O", 0.6727, 0.163, 0.9164], ["O", 0.2759, 0.3412, 0.7963], ["O", 0.9874, 0.2498, 0.6897], ["O", 0.6879, 0.6708, 0.9151], ["O", 0.1392, 0.5481, 0.7951], ["Ga", 0.6691, 0.5043, 0.9374], ["Ga", 0.9892, 0.6239, 0.668], ["O", 0.5753, 0.5483, 0.7732], ["O", 0.9052, 0.1122, 0.7614], ["O", 0.1618, 0.8029, 0.6441], ["O", 0.5039, 0.9856, 0.9632], ["Ga", 0.3438, 0.8458, 0.6626], ["O", 0.6434, 0.1609, 0.8112], ["Ga", 0.3514, 0.3488, 0.9386], ["O", 0.2951, 0.9015, 0.7003], ["Ga", 0.1581, 0.2447, 0.882], ["O", 0.5157, 0.3585, 0.8233], ["O", 0.9672, 0.7673, 0.6938], ["O", 0.4154, 0.68, 0.8138], ["B", 0.8508, 0.0119, 0.8783], ["O", 0.8218, 0.1696, 0.9626], ["O", 0.4252, 0.7682, 0.6899], ["Ga", 0.3314, 0.3123, 0.8334], ["Ga", 0.4913, 0.672, 0.6638], ["Ga", 0.172, 0.0204, 0.9367], ["O", 0.8473, 0.6652, 0.643], ["O", 0.888, 0.5559, 0.8003], ["Ga", 0.5132, 0.6786, 0.9047], ["O", 0.6126, 0.2312, 0.7347], ["O", 0.083, 0.0506, 0.7984], ["O", 0.7188, 0.9278, 0.8044], ["O", 0.1655, 0.6687, 0.9202], ["B", 0.687, 0.8044, 0.7105], ["Ga", 0.7649, 0.7094, 0.8658], ["Ga", 0.4889, 0.1646, 0.9061], ["O", 0.1656, 0.832, 0.9644], ["O", 0.9125, 0.3773, 0.7438], ["B", 0.6681, 0.3875, 0.6695], ["O", 0.3289, 0.8904, 0.7879], ["Ga", 0.7851, 0.1106, 0.821], ["Ga", 0.1224, 0.4414, 0.8297], ["O", 0.1032, 0.8507, 0.8222], ["O", 0.8932, 0.6433, 0.8655], ["O", 0.4805, 0.5051, 0.6434], ["O", 0.8239, 0.5665, 0.746]]}, "definitions": "The barrier for holes is the channel's valence edge less the insulator's, and that for electrons is the insulator's conduction edge less the channel's. By our own rule, the glass's valence edge passes over one filled level for every 20 anions, which in oxides usually puts it 0.2 to 0.7 eV under the highest, and with nitrogen can put it further. Its conduction edge passes over up to as many empty levels that are spread over fewer than ten atoms.", "run_times": ["r²SCAN and HSE06 on the channel's crystal (8 atoms): 8 s on 16 vCPUs (Intel Xeon).", "melt, quench and vibrations of the glass with PET-MAD, 6 runs (125 atoms): 2,130 to 3,550 s each on 4 vCPUs (AMD EPYC).", "r²SCAN relaxation of the glass in the DFT code, 6 runs (125 atoms): 171 to 814 s each on 16 vCPUs (AMD EPYC, Intel Xeon).", "levels of the glass in the DFT code, once with HSE06 and twice with dielectric-dependent PBE0, 6 runs (125 atoms): 427 to 790 s each on 16 vCPUs (AMD EPYC, Intel Xeon).", "melt and quench of the insulator on the channel with PET-MAD, 10 runs (300 atoms): 989 to 1,889 s each on 16 vCPUs (AMD EPYC).", "r²SCAN relaxation of the stack in the DFT code, 10 runs (396 atoms): 195 to 596 s each on 16 vCPUs (AMD EPYC, Intel Xeon)."]}